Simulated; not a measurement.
{"formula": "KZnSnTe3", "space_group": "P2_1/m", "property": "relaxed structure and formation energy", "method": {"name": "r²SCAN+rVV10", "program": "dft"}, "notes": ["A learned potential took the relaxation's first steps, and DFT finished it. No distortion of lower symmetry was looked for, except any that an order of spins or orbitals brings, so the crystal may be unstable against one.", "The values with spin–orbit coupling rest on a further run, with no atom moved. All the others leave it out.", "The hull is built from a list of measured and predicted phases of these elements, in the same method. Most of those were relaxed by a learned potential and then loosely by DFT, which in a few left the potential's cell as it was.", "The states at the Fermi level are averaged over about 0.1 eV.", "A label such as Te1 counts that element's sites, in the structure's order.", "The formation energy is relative to bcc K, hcp Zn, grey Sn and trigonal Te.", "Our list of phases has no other structure of this formula, so none was compared."], "values": {"formation_energy_eV_per_atom": -0.581, "energy_above_hull_meV_per_atom": 69, "cohesive_energy_eV_per_atom": 2.85, "band_gap_eV": 0.0, "states_at_fermi_level_per_eV_per_atom": 0.3, "unenhanced_sommerfeld_coefficient_mJ_per_K2_per_mol_of_atoms": 0.7, "density_g_per_cm3": 5.01, "volume_Å3_per_atom": 33.48, "magnetic_order": "none", "formation_energy_with_spin_orbit_eV_per_atom": -0.575, "band_gap_with_spin_orbit_eV": 0.0, "states_at_fermi_level_with_spin_orbit_per_eV_per_atom": 0.32, "dimensions_of_bonding": 3, "is_polar": false, "nearest_neighbours_Å": {"Zn–Te": 2.65, "Sn–Te": 2.93, "K–Te": 3.56}, "neighbours": {"K": "7 Te (4 at 3.56, 2 at 3.62 and 1 at 3.64 Å)", "Zn": "4 Te (1 at 2.65, 2 at 2.67 and 1 at 2.73 Å) and 2 Zn at 3.08 Å [ZnTe₄ tetrahedron, angles 104 to 111°]", "Sn": "6 Te (1 at 2.93, 4 at 3.03 and 1 at 3.39 Å)", "Te1": "1 Zn at 2.65 Å, 2 Sn at 3.03 Å and 3 K (2 at 3.62 and 1 at 3.64 Å)", "Te2": "3 Sn (1 at 2.93 and 2 at 3.03 Å) and 2 K at 3.56 Å", "Te3": "3 Zn (2 at 2.67 and 1 at 2.73 Å), 1 Sn at 3.39 Å and 2 K at 3.56 Å"}, "shortest_distances_of_other_pairs_Å": {"Zn–Sn": 3.83}, "lowest_mixture_of_other_formulas": [{"formula": "K2ZnSnTe4", "space_group": "I-42m", "share_of_atoms": 0.667, "formation_energy_eV_per_atom": -0.771, "structure_is_from": "Alexandria"}, {"formula": "SnTe", "space_group": "Fm-3m", "share_of_atoms": 0.167, "formation_energy_eV_per_atom": -0.283, "structure_is_from": "the Materials Project"}, {"formula": "ZnTe", "space_group": "F-43m", "share_of_atoms": 0.167, "formation_energy_eV_per_atom": -0.534, "structure_is_from": "the Materials Project"}], "energy_above_that_mixture_meV_per_atom": 69}, "structure": {"cell": {"a": 9.765, "b": 4.216, "c": 10.155, "beta": 106.04}, "sites": [["K", "2e", 0.196, 0.25, 0.2461], ["Zn", "2e", 0.0771, 0.25, 0.6054], ["Sn", "2e", 0.6623, 0.25, 0.1231], ["Te", "2e", 0.1145, 0.25, 0.874], ["Te", "2e", 0.5396, 0.25, 0.8247], ["Te", "2e", 0.7941, 0.25, 0.4694]], "relaxed_in": "r²SCAN+rVV10", "before_relaxation": {"source": "a calculated one from the Alexandria database", "space_group": "P2_1/m", "cell": {"a": 10.041, "b": 4.278, "c": 10.375, "beta": 106.51}, "sites": [["K", "2e", 0.193, 0.25, 0.2422], ["Zn", "2e", 0.0781, 0.25, 0.6038], ["Sn", "2e", 0.6596, 0.25, 0.125], ["Te", "2e", 0.121, 0.25, 0.8709], ["Te", "2e", 0.5404, 0.25, 0.828], ["Te", "2e", 0.7975, 0.25, 0.4715]]}}, "notes_on_the_results": {"notes": ["Through its 4 Te, Zn shares edges with 2 Zn and 2 Sn, and corners with 2 Zn (Zn–Te–Zn 104°) and 1 Sn. Through its 6 Te, Sn shares edges with 2 Zn and 4 Sn, and a corner with 1 Zn. That count leaves out K.", "No lower state came from starting with parallel or opposed spins.", "Its electrons could fill whole bands, but these overlap the next by at least 0.94 eV."], "on_the_method": {"known_error": "On compounds with a large volume per atom in our tests, it missed measured formation enthalpies by 0.06 eV per atom and volumes by 1.7% on average. Its competing phases and elements may have used any of our builds. Put on one zero, their energies agreed within 0.13 meV per atom in nine of ten, but about one magnetic run in fifty ended in another state."}}, "run_times": {"relaxation_and_ground_state": ["The learned potential PET-MAD, first guess at the structure, which DFT may not use (12 atoms): 14 s on 4 vCPUs (AMD EPYC).", "r²SCAN+rVV10 single point (12 atoms, 24 k-points, spin-polarised): 11 s on 4 vCPUs (AMD EPYC).", "r²SCAN+rVV10 single point, 13 runs: from 4 s (12 atoms, 84 k-points, light settings) to 52 s (24 atoms, 48 k-points, spin-polarised, light settings) on 16 vCPUs, summing to 2.5 min.", "r²SCAN+rVV10 relaxation (12 atoms, 100 k-points, 6 steps): 35 s on 16 vCPUs (Intel Xeon).", "r²SCAN+rVV10 single point with band energies (12 atoms, 120 k-points, bands at 186 k-points): 12 s on 16 vCPUs (AMD EPYC).", "r²SCAN+rVV10 single point with density of states (12 atoms, 48 k-points, 384-point k-mesh for the density of states): 8 s on 16 vCPUs (AMD EPYC).", "r²SCAN+rVV10+SOC single point with density of states (12 atoms, 48 k-points, 384-point k-mesh for the density of states): 47 s on 16 vCPUs (AMD EPYC).", "Together these used 69 vCPU-minutes."]}}